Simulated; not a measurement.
{"formula": "C13H12N2O3", "space_group": "P-1", "property": "refractive index and optical absorption", "method": {"name": "r²SCAN+rVV10 by independent particles, moved to HSE06's gap, without excitons, local fields, phonons or spin–orbit coupling", "program": "dft", "known_error": "In our tests on three crystals of molecules or rare-gas atoms the refractive index was 6 to 9% too high, partly because their relaxed cells are denser than the measured ones."}, "notes": ["Local fields, which are strong in a molecule or a molecular ion, would lower the index most along its bonds, and can halve the birefringence, though they hardly changed a carbonate's.", "The onsets rest on HSE06's gap, which is too narrow in such crystals, and leave out excitons, which lower a real edge and so take back much of that error, or reverse it. In our two tests, that gap lay 0.3 and 0.4 eV above the measured edge of absorption.", "Coordinates of k are in the reciprocal axes of the conventional cell.", "The remaining notes are on the crystal's structure and ground state.", "In a crystal of molecules, the gap in r²SCAN+rVV10 was typically 35 to 45% narrower than by G₀W₀ in our tests."], "structure": {"cell": {"a": 7.004, "b": 7.315, "c": 11.582, "alpha": 93.44, "beta": 94.71, "gamma": 114.69}, "sites": [["C", "2i", 0.0032, 0.1991, 0.1065], ["C", "2i", 0.0464, 0.3355, 0.8923], ["C", "2i", 0.1561, 0.774, 0.0796], ["C", "2i", 0.1759, 0.8407, 0.9694], ["C", "2i", 0.1943, 0.7829, 0.4042], ["C", "2i", 0.2007, 0.3069, 0.0687], ["C", "2i", 0.2074, 0.5987, 0.4029], ["C", "2i", 0.2397, 0.9086, 0.5072], ["C", "2i", 0.2712, 0.5408, 0.5062], ["C", "2i", 0.3021, 0.851, 0.6108], ["C", "2i", 0.3197, 0.1422, 0.7196], ["C", "2i", 0.3183, 0.6667, 0.6081], ["C", "2i", 0.4177, 0.3032, 0.2449], ["H", "2i", -0.0068, 0.1499, 0.1924], ["H", "2i", 0.0728, 0.3966, 0.809], ["H", "2i", 0.1525, 0.8352, 0.3248], ["H", "2i", 0.1551, 0.1081, 0.689], ["H", "2i", 0.1675, 0.4986, 0.3231], ["H", "2i", 0.2318, 0.0528, 0.5044], ["H", "2i", 0.2928, 0.8046, 0.1418], ["H", "2i", 0.3301, 0.9221, 0.9407], ["H", "2i", 0.2832, 0.3981, 0.5075], ["H", "2i", 0.3548, 0.2042, 0.8106], ["H", "2i", 0.4255, 0.251, 0.6671], ["H", "2i", 0.4735, 0.5536, 0.9003], ["O", "2i", 0.2812, 0.1965, 0.2999], ["O", "2i", 0.3522, 0.9623, 0.7158], ["O", "2i", 0.372, 0.6054, 0.713], ["N", "2i", 0.2219, 0.3755, 0.9638], ["N", "2i", 0.3928, 0.3564, 0.1361]], "relaxed_in": "r²SCAN+rVV10", "starting_structure": "a measured one from the Crystallography Open Database"}, "values": {"refractive_index_at_long_wavelengths": 1.77, "electronic_permittivity": 3.14, "refractive_index_at_589_nm": 1.82, "refractive_index_at_589_nm_by_polarisation": {"at 35° from b": 1.71, "at 55° from a": 1.75, "at 29° from c": 1.98}, "birefringence_at_long_wavelengths": 0.237, "birefringence_at_589_nm": 0.266, "abbe_number": 25, "onset_of_direct_absorption_at_1_per_μm_eV": 4.69, "onset_above_band_gap_eV": 0.67, "onset_of_direct_absorption_at_10_per_μm_eV": 4.99, "direct_absorption_at_589_nm_per_μm": 0, "efficiency_of_an_ideal_solar_cell_0.5_μm_thick_by_direct_absorption_percent": 0.0}, "ground_state": {"method": "r²SCAN+rVV10", "program": "dft", "energy_above_hull_meV_per_atom": 219, "magnetic_order": "none"}, "notes_on_the_results": {"notes": ["Every transition is moved up by 0.88 eV, which makes the least direct gap 4.12 eV, as in HSE06. The band gap in HSE06 is 4.02 eV, and without phonons nothing is absorbed between the two.", "The transition across r²SCAN+rVV10's least direct gap, at the zone-boundary point k = (0.5, 0, 0), is forbidden or nearly so: its Kane energy 2|p|²/m is under 0.01 eV. The first transition at that point whose mean Kane energy is 1 eV or more lies 0.99 eV higher.", "Direct absorption that is under 1 per μm, but can still matter in a thick piece, begins at the least direct gap of 4.12 eV.", "Some polarisation reaches 1 per μm at 4.51 eV, and at 5.00 eV all of them do, a spread of 0.49 eV. The first polarisation lies at 34° from c and the last at 45° from a, 84° apart. In between, the strongest absorption falls back to 0.60 per μm, at 4.62 eV.", "Up to 11 eV, the mean ε₂, smoothed by 0.1 eV, has peaks of 3.9 at 5.1 eV, 5.5 at 5.6 eV, 4.1 at 6.5 eV and 1.2 at 9.2 eV.", "The remaining notes are on the crystal's structure and ground state.", "Its volume ends 7% smaller than in the measured structure from which it began. The calculation leaves out thermal and zero-point expansion."]}, "run_times": {"this_property": ["HSE06 single point with band energies (60 atoms, 12 k-points, bands at 6 k-points): 35 s on 16 vCPUs (Intel Xeon).", "r²SCAN+rVV10 single point with independent-particle optics (60 atoms, 40 k-points, 228 bands, k·p interpolation between the k-points): 1.9 min on 16 vCPUs (Intel Xeon).", "r²SCAN+rVV10 single point with independent-particle optics (60 atoms, 40 k-points, 1 k-point for the optics, 82 empty bands): 47 s on 16 vCPUs (Intel Xeon).", "Together these used 51 vCPU-minutes."]}}